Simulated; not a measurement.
{"formula": "K6CdO4", "space_group": "P6_3mc", "property": "surface energy and band edges", "of": {"face": "(1 0 -1 0)", "termination": "K, with 2 K at 0.53 Å beneath it as cut"}, "method": {"name": "r²SCAN on a slab, with HSE06 for the band edges that are marked so", "program": "dft", "known_error": "In our tests on ten faces, ionisation energies were on average 0.4 eV off in HSE06 and 0.8 in r²SCAN, and up to 1.1 and 1.7 too low (MgO), and seven faces' affinities 0.3 and 0.4 eV off on average, and up to 0.9 and 1.2; the surface energy is untested."}, "notes": ["The cut breaks 14.0 K–O (2.70 to 3.08 Å) bonds per nm², for the two new faces together.", "The slab is bare and stoichiometric. A learned potential (PET-OMat) chose its cut and starting positions, from which r²SCAN relaxed it, with its middle held. A reconstruction may have been missed.", "The remaining notes are on the crystal's structure and ground state.", "The gap of an oxide of Zn, Cd, In or tetravalent Sn in r²SCAN is often half the real one."], "caution": "Some of these results are doubtful; see the notes after them.", "structure": {"cell": {"a": 8.659, "c": 6.617}, "sites": [["K", "6c", 0.1439, 0.8561, 0], ["K", "6c", 0.4634, 0.5366, 0.3311], ["Cd", "2b", "1/3", "2/3", 0.7214], ["O", "2b", "1/3", "2/3", 0.0544], ["O", "6c", 0.192, 0.808, 0.61]], "relaxed_in": "r²SCAN", "starting_structure": "a calculated one from the Materials Project", "slab": {"atoms": 66, "thickness_A": 22.5, "surface_cell": {"a": 6.62, "b": 8.66, "gamma": 90.0}}}, "values": {"surface_energy_J_per_m2": 0.3, "ionisation_energy_eV": 2.07, "electron_affinity_eV": -0.09, "ionisation_energy_hse06_eV": 2.6, "electron_affinity_hse06_eV": -0.42, "tensile_surface_stress_averaged_over_directions_N_per_m": 0.2, "outer_atoms_move_out_from_slab_middle_A": {"K": 0.05}}, "ground_state": {"method": "r²SCAN", "program": "dft", "energy_above_hull_meV_per_atom": 0, "magnetic_order": "none"}, "notes_on_the_results": {"notes": ["Those differ slightly, which adds to the error of any difference between the runs, and can by itself fail a check.", "The slab's lowest empty level lies 0.7 eV below the crystal's conduction band. It isn't counted as a state of the face, since it is bound by under 0.7 eV, if at all, and so probably spreads into the vacuum."]}, "run_times": {"this_property": ["The learned potential PET-OMat, first guess at the structure, which DFT may not use (22 atoms): 11 s on 4 vCPUs (AMD EPYC).", "The learned potential PET-OMat, screening and relaxations of candidate slabs, 3 runs (at most 128 atoms): from 1.9 min (1 face) to 8.3 min (12 faces) on 16 vCPUs (AMD EPYC), summing to 13 min.", "r²SCAN relaxation in a fixed cell, 5 runs (cell with vacuum): from 29 s (44 atoms, 6 k-points, 6 steps) to 1.7 min (88 atoms, 4 k-points, 6 steps) on 16 vCPUs (AMD EPYC), summing to 5.1 min.", "r²SCAN single point, 10 runs: from 18 s (44 atoms, 24 k-points) to 10 min (132 atoms, 28 k-points, cell with vacuum) on 16 vCPUs, summing to 24 min.", "r²SCAN single point, 4 runs: from 18 s (22 atoms, 48 k-points) to 53 s (44 atoms, 4 k-points, cell with vacuum) on 4 vCPUs (AMD EPYC), summing to 2.4 min.", "r²SCAN single point with band energies, 2 runs (cell with vacuum): 77 s (66 atoms, 12 k-points, bands at 16 k-points) and 3.0 min (110 atoms, 8 k-points, bands at 14 k-points) on 16 vCPUs (AMD EPYC).", "r²SCAN single point with band energies (22 atoms, 36 k-points, bands at 1 k-point): 22 s on 4 vCPUs (AMD EPYC).", "HSE06 single point with band energies (22 atoms, 36 k-points, bands at 4 k-points): 82 s on 16 vCPUs (AMD EPYC).", "HSE06 single point, 2 runs (cell with vacuum): 54 s (44 atoms, 4 k-points) and 70 s (66 atoms, 2 k-points) on 16 vCPUs (AMD EPYC).", "r²SCAN relaxation in a fixed cell, 2 runs (132 atoms, cell with vacuum): 60 min (15 k-points, 5 steps) and 2.4 h (6 k-points, 14 steps) on 16 vCPUs (AMD EPYC).", "r²SCAN single point (132 atoms, 28 k-points, cell with vacuum): 16 min on 32 vCPUs (AMD EPYC).", "r²SCAN single point with band energies (132 atoms, 28 k-points, bands at 14 k-points, cell with vacuum): 31 min on 32 vCPUs (AMD EPYC).", "Together these used 93 vCPU-hours.", "These runs were for 3 cuts of its faces together."]}}